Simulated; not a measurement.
{"formula": "Li2Mo2O5(SeO3)2", "space_group": "Pmn2_1", "property": "relaxed structure and ground state", "method": {"name": "LDA", "program": "dft", "in_general": "The crystal is relaxed with density functional theory in a plane-wave PAW code, using LDA, the local density approximation, with spin. DFT starts from a learned potential's guess (PET-MAD or PET-OMat) where that lies near the starting structure, and from the starting structure too where the guess goes far. A few collinear magnetic orders are tried wherever a moment survives, and the relaxation keeps the starting symmetry unless such an order lowers it. All this is at 0 K, for perfectly ordered crystals, without zero-point energy, spin–orbit coupling, a Hubbard U or long-range dispersion forces.", "caveats": ["Its PAW files were made for PBE, and in tests two programs' LDA formation energies typically differed by 0.01 eV per atom, and by 0.02 in oxides."]}, "values": {"volume_Å3_per_atom": 12.22, "density_g_per_cm3": 4.31, "formation_energy_eV_per_atom": -1.876, "band_gap_eV": 2.42, "least_direct_gap_eV": 2.43, "magnetic_order": "none"}, "structure": {"cell": {"a": 8.132, "b": 16.302, "c": 18.811}, "sites": [["Li", "2a", 0, 0.0024, 0], ["Li", "2a", 0, 0.0145, 0.4851], ["Li", "2a", 0, 0.4941, 0.2497], ["Li", "2a", 0, 0.4983, 0.7304], ["Li", "4b", 0.2236, 0.3414, 0.4942], ["Li", "4b", 0.2246, 0.1684, 0.2427], ["Li", "4b", 0.2344, 0.6752, 0.4819], ["Li", "4b", 0.2322, 0.8407, 0.2431], ["Mo", "4b", 0.203, 0.8617, 0.5693], ["Mo", "4b", 0.2043, 0.843, 0.0615], ["Mo", "4b", 0.2051, 0.0011, 0.8459], ["Mo", "4b", 0.2053, 0.647, 0.8148], ["Mo", "4b", 0.2072, 0.4873, 0.0925], ["Mo", "4b", 0.2083, 0.3492, 0.8094], ["Se", "2a", 0, 0.0136, 0.2182], ["Se", "2a", 0, 0.1721, 0.8811], ["Se", "2a", 0, 0.2348, 0.3911], ["Se", "2a", 0, 0.261, 0.6445], ["Se", "2a", 0, 0.2741, 0.1069], ["Se", "2a", 0, 0.469, 0.9225], ["Se", "2a", 0, 0.5201, 0.4627], ["Se", "2a", 0, 0.6577, 0.1267], ["Se", "2a", 0, 0.7015, 0.6714], ["Se", "2a", 0, 0.7857, 0.3674], ["Se", "2a", 0, 0.7997, 0.9182], ["Se", "2a", 0, 0.9818, 0.6774], ["O", "2a", 0, 0.0036, 0.7668], ["O", "2a", 0, 0.0079, 0.8982], ["O", "2a", 0, 0.1081, 0.2483], ["O", "2a", 0, 0.1739, 0.6865], ["O", "2a", 0, 0.2697, 0.8469], ["O", "2a", 0, 0.2757, 0.0205], ["O", "2a", 0, 0.3132, 0.4459], ["O", "2a", 0, 0.4012, 0.7868], ["O", "2a", 0, 0.4811, 0.0128], ["O", "2a", 0, 0.4899, 0.1425], ["O", "2a", 0, 0.597, 0.7843], ["O", "2a", 0, 0.6167, 0.4861], ["O", "2a", 0, 0.7242, 0.8554], ["O", "2a", 0, 0.7549, 0.0938], ["O", "2a", 0, 0.7852, 0.6166], ["O", "2a", 0, 0.8076, 0.2827], ["O", "2a", 0, 0.8902, 0.028], ["O", "2a", 0, 0.919, 0.5514], ["O", "4b", 0.1554, 0.2017, 0.1298], ["O", "4b", 0.156, 0.2499, 0.5787], ["O", "4b", 0.1567, 0.257, 0.3295], ["O", "4b", 0.1588, 0.726, 0.7269], ["O", "4b", 0.1574, 0.4749, 0.5141], ["O", "4b", 0.1582, 0.6146, 0.0795], ["O", "4b", 0.1591, 0.9657, 0.2666], ["O", "4b", 0.1632, 0.4031, 0.9133], ["O", "4b", 0.1602, 0.7125, 0.3759], ["O", "4b", 0.1636, 0.1323, 0.8351], ["O", "4b", 0.1655, 0.9158, 0.6736], ["O", "4b", 0.1661, 0.7685, 0.9685], ["O", "4b", 0.165, 0.9823, 0.4153], ["O", "4b", 0.1636, 0.0914, 0.5204], ["O", "4b", 0.1659, 0.4131, 0.2663], ["O", "4b", 0.1671, 0.0622, 0.0423], ["O", "4b", 0.1645, 0.5722, 0.287], ["O", "4b", 0.1691, 0.4955, 0.664], ["O", "4b", 0.1991, 0.8776, 0.1476], ["O", "4b", 0.2035, 0.7931, 0.4999], ["O", "4b", 0.2183, 0.8975, 0.8307], ["O", "4b", 0.2221, 0.6089, 0.8997], ["O", "4b", 0.2365, 0.283, 0.7387], ["O", "4b", 0.2382, 0.3839, 0.0762]], "relaxed_in": "LDA", "starting_structure": "a measured one from the Crystallography Open Database", "before_relaxation": {"space_group": "Pmn2_1", "cell": {"a": 8.269, "b": 16.655, "c": 19.232}, "sites": [["Li", "2a", 0, 0.0016, 0], ["Li", "2a", 0, 0.0117, 0.4862], ["Li", "2a", 0, 0.4912, 0.2506], ["Li", "2a", 0, 0.4953, 0.7346], ["Li", "4b", 0.216, 0.3392, 0.4954], ["Li", "4b", 0.223, 0.1666, 0.2443], ["Li", "4b", 0.234, 0.6741, 0.4864], ["Li", "4b", 0.235, 0.838, 0.2448], ["Mo", "4b", 0.2011, 0.8625, 0.5733], ["Mo", "4b", 0.2022, 0.8428, 0.0637], ["Mo", "4b", 0.2037, 0.0024, 0.8477], ["Mo", "4b", 0.2042, 0.6478, 0.8172], ["Mo", "4b", 0.2061, 0.4896, 0.0961], ["Mo", "4b", 0.2066, 0.3508, 0.8149], ["Se", "2a", 0, 0.0107, 0.2245], ["Se", "2a", 0, 0.1726, 0.8814], ["Se", "2a", 0, 0.2366, 0.3904], ["Se", "2a", 0, 0.2642, 0.6385], ["Se", "2a", 0, 0.2661, 0.1167], ["Se", "2a", 0, 0.4655, 0.9284], ["Se", "2a", 0, 0.5183, 0.4701], ["Se", "2a", 0, 0.6584, 0.1257], ["Se", "2a", 0, 0.7058, 0.6767], ["Se", "2a", 0, 0.7807, 0.3693], ["Se", "2a", 0, 0.7983, 0.9206], ["Se", "2a", 0, 0.9834, 0.6806], ["O", "2a", 0, 0.0039, 0.7673], ["O", "2a", 0, 0.0078, 0.8986], ["O", "2a", 0, 0.1024, 0.2551], ["O", "2a", 0, 0.1826, 0.6853], ["O", "2a", 0, 0.2693, 0.8493], ["O", "2a", 0, 0.274, 0.0322], ["O", "2a", 0, 0.3126, 0.4442], ["O", "2a", 0, 0.4021, 0.7925], ["O", "2a", 0, 0.4801, 0.0161], ["O", "2a", 0, 0.4916, 0.1455], ["O", "2a", 0, 0.5989, 0.7867], ["O", "2a", 0, 0.613, 0.4939], ["O", "2a", 0, 0.7242, 0.8604], ["O", "2a", 0, 0.7544, 0.0942], ["O", "2a", 0, 0.7878, 0.6239], ["O", "2a", 0, 0.8003, 0.2857], ["O", "2a", 0, 0.8915, 0.0326], ["O", "2a", 0, 0.9177, 0.5523], ["O", "4b", 0.1546, 0.1971, 0.1355], ["O", "4b", 0.1548, 0.2505, 0.578], ["O", "4b", 0.1555, 0.2572, 0.3317], ["O", "4b", 0.1561, 0.7279, 0.7305], ["O", "4b", 0.1567, 0.4736, 0.5182], ["O", "4b", 0.1572, 0.616, 0.0809], ["O", "4b", 0.157, 0.9625, 0.2691], ["O", "4b", 0.159, 0.4019, 0.92], ["O", "4b", 0.1586, 0.7119, 0.3798], ["O", "4b", 0.1604, 0.1331, 0.8372], ["O", "4b", 0.1613, 0.92, 0.6756], ["O", "4b", 0.162, 0.7701, 0.9706], ["O", "4b", 0.1678, 0.9822, 0.4151], ["O", "4b", 0.1704, 0.0925, 0.5247], ["O", "4b", 0.1696, 0.4099, 0.2693], ["O", "4b", 0.1714, 0.065, 0.0435], ["O", "4b", 0.1712, 0.5716, 0.2944], ["O", "4b", 0.172, 0.4907, 0.6656], ["O", "4b", 0.1996, 0.873, 0.1486], ["O", "4b", 0.2009, 0.7931, 0.5076], ["O", "4b", 0.217, 0.902, 0.8334], ["O", "4b", 0.2223, 0.6094, 0.8992], ["O", "4b", 0.2358, 0.2891, 0.7452], ["O", "4b", 0.2369, 0.3889, 0.0828]]}}, "measured": ["The calculation began from the structure of COD 4330274 (Inorganic Chemistry, 2012, doi:10.1021/ic301334c)."], "notes_on_the_results": {"notes": ["Relaxed Li₂Mo₂O₅(SeO₃)₂: space group Pmn2_1, 204 atoms in the primitive cell, 12.22 Å³ per atom, 4.31 g/cm³", "Neighbours: Li1 and Li4 have 4 O at 1.85 to 1.92 Å [LiO₄ tetrahedron, angles 94 to 114°]. Li2 and Li3 have 5 O at 1.91 to 2.02 Å [LiO₅ square pyramid]. Li5, Li6 and Li7 have 6 O at 1.97 to 2.42 Å. Li8 has 6 O (5 at 1.91 to 2.17 and 1 at 2.44 Å). Mo1 and Mo6 have 6 O (4 at 1.70 to 1.94 and 2 at 2.17 to 2.25 Å) [MoO₆ octahedron, uneven bonds, angles 70 to 104°]. Mo2 and Mo5 have 6 O at 1.70 to 2.28 Å [MoO₆ octahedron, uneven bonds, angles 71 to 104°]. Mo3 has 6 O (2 at 1.70 to 1.72, 2 at 1.93 to 1.94 and 2 at 2.18 to 2.24 Å, the nearest two 104° apart) [MoO₆ octahedron, uneven bonds, angles 72 to 104°]. Mo4 has 6 O (2 at 1.70 to 1.72 and 4 at 1.94 to 2.23 Å, the nearest two 104° apart) [MoO₆ octahedron, uneven bonds, angles 72 to 104°]. Se1, Se2, Se3, Se4, Se5, Se6, Se7, Se8, Se9, Se10, Se11 and Se12 have 3 O at 1.62 to 1.78 Å [SeO₃ trigonal pyramid]. O1, O5, O9, O13, O14 and O15 have 1 Se at 1.70 to 1.72 Å and 2 Mo at 2.23 to 2.28 Å. O2, O8, O10, O11, O17 and O18 have 1 Li at 1.90 to 2.02 Å and 2 Mo at 1.93 to 1.94 Å. O3, O7, O12 and O16 have 1 Se at 1.63 to 1.64 Å and 2 Li at 2.08 to 2.13 Å. O4 and O6 have 1 Se at 1.62 to 1.63 Å and 2 Li at 2.42 to 2.44 Å. O19, O20, O21, O23, O25 and O27 have 1 Se at 1.76 to 1.78 Å, 1 Mo at 1.92 to 1.95 Å (Se–O–Mo 128 to 134°) and 1 Li at 2.17 to 2.27 Å. O22, O24, O26, O28, O29 and O30 have 1 Se at 1.71 to 1.73 Å, 1 Li at 1.98 to 2.09 Å and 1 Mo at 2.13 to 2.18 Å. O31, O32, O33, O34, O35, O36, O37, O38, O39, O40, O41 and O42 have 1 Mo at 1.70 to 1.73 Å and 1 Li at 1.85 to 2.03 Å. The shortest Li–Mo distance is 3.26 Å, Mo–Mo 3.30 Å and Li–Li 3.64 Å.", "Formation energy: −1.876 eV per atom, from bcc Li (space group Im-3m), bcc Mo (space group Im-3m), trigonal Se (space group P3_121) and O₂ molecules.", "Magnetism: no moments survive from a start with parallel spins.", "Band gap (LDA): 2.42 eV, indirect, from Γ to the zone-boundary point k = (0.5, 0.5, 0). The least direct gap is 2.43 eV, at a point near k = (0.44, 0.42, 0.08). Here k is in the reciprocal axes of the conventional cell."]}, "run_times": {"this_calculation": ["The learned potential PET-MAD, first guess at the structure, which DFT may not use (204 atoms): 54 s on 4 vCPUs (Intel Xeon).", "LDA single point, 2 runs (204 atoms): 2.0 min (16 k-points) and 5.3 min (4 k-points, spin-polarised) on 16 vCPUs.", "LDA relaxation (204 atoms, 4 k-points, 8 steps): 2.9 min on 16 vCPUs (AMD EPYC).", "LDA single point with band energies, 2 runs (204 atoms, 4 k-points): 3.2 min (bands at 15 k-points) and 12 min (bands at 27 k-points) on 16 vCPUs.", "Together these used 7.0 vCPU-hours."]}}